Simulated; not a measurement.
{"formula": "BaCa2Ag", "space_group": "Cmcm", "property": "electric field gradients and quadrupole couplings", "method": {"name": "r²SCAN", "program": "dft", "known_error": "These runs use the DFT code's usual PAW data, as the ground state did."}, "notes": ["The gradients are for atoms at rest. Vzz is the tensor's principal value of largest size. A coupling is the size of eQVzz/h, for the isotope's tabulated quadrupole moment Q (Stone, IAEA, INDC(NDS)-0833, 2021).", "The gradients are those of the magnetic state, whose order, uneven filling of the orbitals or slight distortion can give a site a gradient or an asymmetry that the structure's symmetry forbids. Where it makes a site's atoms differ, the largest is given. An NQR line leaves out the hyperfine field of that order, which would split it."], "caution": "Some of these results are doubtful; see the notes after them.", "structure": {"cell": {"a": 4.652, "b": 13.132, "c": 10.234}, "sites": [["Ba", "4c", 0, 0.0617, 0.25], ["Ca", "8f", 0, 0.3482, 0.0627], ["Ag", "4c", 0, 0.7635, 0.25]], "relaxed_in": "r²SCAN", "starting_structure": "a calculated one from the Alexandria database"}, "values": {"sites": {"Ba": {"Vzz_1e21_V_per_m2": 2.99, "asymmetry": 0.65, "Vzz_axis": "along c", "isotope": "137Ba", "quadrupole_coupling_size_MHz": 17.1, "highest_NQR_line_MHz": 9.11}, "Ca": {"Vzz_1e21_V_per_m2": 1.13, "asymmetry": 0.42, "isotope": "43Ca", "quadrupole_coupling_size_MHz": 1.11, "highest_NQR_line_MHz": 0.234}, "Ag": {"Vzz_1e21_V_per_m2": -4.91, "asymmetry": 0.24}}}, "ground_state": {"method": "r²SCAN", "program": "dft", "energy_above_hull_meV_per_atom": null, "magnetic_order": "ferromagnetic", "kind_of_order_is_decided_in_this_method": false}, "notes_on_the_results": {"notes": ["At Ca and Ag, a coarser mesh of k-points may change the gradient by up to a quarter, or by 0.04 × 10²¹ V/m² where it is small.", "The remaining notes are on the crystal's structure and ground state.", "The magnetic order is undecided, since no order with opposed spins was tried. DFT often gives a metal weak moments that the real one lacks, so this one's may not be real.", "We don't give the energy above the hull, which is in doubt."]}, "run_times": {"this_property": ["r²SCAN single point with electric field gradients (8 atoms, 1,280 k-points, spin-polarised): 4.7 min on 16 vCPUs (Intel Xeon).", "r²SCAN single point with electric field gradients on a coarser k-mesh as a check (8 atoms, 600 k-points, spin-polarised): 10 min on 4 vCPUs (Intel Xeon).", "Together these used 2.0 vCPU-hours."]}}